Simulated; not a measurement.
{"material": "amorphous SiO₂/largely crystalline HfO₂ with an oxide layer of 50% Dy and 50% Nb", "family": "dipole layers between amorphous silica and largely crystalline hafnia", "design": {"dopant": "Dy", "codopant": "Nb", "share": 50}, "added_cations_1e14_per_cm2": {"Dy": 3.63, "Nb": 3.63}, "method": "Learned potentials made this structure. NEP89 quenched the two films, and PET-MAD relaxed them, and then, with every mass set to 25 u, melted the middle of the stack at 5000 K, held it at 3200 K for 4.5 ps, cooled it to 1400 K in 9 ps and then to 100 K, and relaxed it. r²SCAN in our DFT code at 500 eV (PAW, Γ point, dipole correction) then relaxed it for up to 12 steps, towards 0.12 eV/Å. Atoms tagged 0 stayed where the potentials put them, and those tagged 2 moved as one body. The undoped stacks' and crystalline oxides' values were calculated beforehand in our DFT code, with the same PAW files. A threshold shift is the vacuum step of a blank, which is the same stack with a layer of HfO₂, less this stack's. The learned potential is poor for open 4f shells, so it melted Y in place of Dy, and only the DFT relaxation tells the two apart. There Dy is trivalent, with its 4f electrons held in the core, so their levels are left out of the gap.", "check_against_measurements": "This method missed its check: for six elements, differences between mean shifts were 0.32 V off, where 0.25 was allowed and predicting no change gives 0.44. That supports a large change's direction, and not its size. The other quantities are unchecked. Measured with Dy alone, in other stacks: about −0.25 V from a 1 nm cap, of which an unknown share reached the interface (Van Elshocht et al., Journal of Vacuum Science and Technology B 27, 209, 2009). No measured shift was compared for Nb.", "limits": "There is no silicon channel, gate metal or fixed charge, and the layer was put at the interface by hand. The potentials have no explicit long-range electrostatics. PET-MAD's energies favour large dipoles more than r²SCAN's do, so it probably exaggerates differences between layers. The slab's free faces can set its gap. The melt's height is fixed by an assumed volume for each oxide, which the added thickness mostly repeats.", "note": "This is one small glass. Its step scatters from glass to glass by 0.6 to 1.2 V, depending on the layer, so only the mean of many is a prediction. A state's shares are as our DFT code divides it among the atoms, and another division would give other shares.", "caution": "Some of these results are doubtful; see the notes after them.", "zero_of_the_shifts": "The blank only adds HfO₂ to HfO₂, which should shift nothing, yet its vacuum step lies 0.26 ± 0.05 V from that of the stack with no layer, for an unknown cause. So the zero of these shifts is unsure by about that much, and those from the blank were mostly more negative than the measured ones.", "threshold_shift_of_all_cells_V": {"mean": -0.308, "standard_error": 0.074, "cells": 126, "mean_from_the_stack_with_no_layer": -0.041}, "r2SCAN": {"vacuum_step_hafnia_less_silica_eV": -1.861, "slab_gap_eV": 2.894, "highest_filled_state_shares": {"Si": 0.03, "O": 0.95, "Hf": 0.0, "Dy": 0.02, "Nb": 0.0}, "lowest_empty_state_shares": {"Si": 0.01, "O": 0.3, "Hf": 0.02, "Dy": 0.0, "Nb": 0.67}, "threshold_shift_V": 0.256, "largest_force_left_eV_per_angstrom": 0.098, "dopants": {"Dy": {"effective_coordination_number": 5.43, "oxygen_bond_angstrom": 2.281, "share_of_its_oxygens_on_Si": 0.57, "share_of_its_oxygens_on_Hf": 0.38}, "Nb": {"effective_coordination_number": 4.53, "oxygen_bond_angstrom": 1.926, "share_of_its_oxygens_on_Si": 0.33, "share_of_its_oxygens_on_Hf": 0.5}}, "Si_O_Si_bridges": 40, "oxygens_on_one_Si": 16, "O_O_bonds": 0}, "structure_from_the_learned_potentials": {"cell_angstrom": [10.5, 10.5, 30.0], "elements": "Si Si O O Si O O Si O Si Si Si O O O O Si Si O O O O Si O O O O O Si O Si O O O O O Si O Si O Si O O O O O O O O O Si O Si Si Si Si O Si O O O O O Si Si O O O O O O Si O Hf O Hf O O O O O O O O O Hf O Hf Hf O O O O O O Hf Hf O Hf Hf O O O O O O Hf Hf O Hf Hf Hf O O Hf O Hf O O Hf O Hf O O Hf Hf O Hf O O O O O O Hf O O O O Hf O Hf O O O Dy O O O O O Nb Nb O O O O O O O O Dy Nb O Dy O Dy Nb", "tags": "011000010001101000101101010110100101011010111000000101110001111011010101222121111121211212211212111121122221112122212222222212112221112211221111111111111111111111111111", "positions_angstrom": [[4.136, 7.156, 6.527], [0.07, 0.271, 15.283], [7.698, 2.487, 11.323], [8.192, 3.64, 8.845], [0.783, 10.255, 6.179], [3.46, 0.611, 9.211], [5.888, 6.121, 8.746], [4.622, 0.834, 13.066], [10.328, 5.417, 8.124], [1.398, 2.364, 6.673], [1.23, 7.497, 6.098], [6.223, 9.339, 16.305], [8.494, 9.524, 11.461], [1.045, 3.868, 6.249], [2.664, 2.751, 10.284], [9.166, 0.664, 9.044], [3.33, 0.616, 7.604], [4.938, 7.411, 9.142], [7.203, 10.134, 15.248], [4.761, 0.127, 7.064], [5.672, 10.167, 12.844], [3.852, 1.101, 14.441], [5.347, 4.935, 7.724], [5.708, 2.17, 13.026], [4.253, 4.158, 8.633], [8.939, 4.676, 16.375], [7.31, 9.97, 7.28], [1.517, 6.466, 9.924], [9.051, 8.05, 11.324], [4.71, 5.647, 6.408], [8.716, 3.386, 10.348], [0.608, 2.029, 8.054], [0.932, 1.259, 5.544], [3.46, 0.822, 11.877], [3.703, 7.352, 8.086], [1.952, 4.305, 13.907], [5.804, 9.42, 7.348], [3.483, 5.01, 11.013], [8.188, 5.437, 12.336], [8.168, 1.87, 6.898], [0.048, 1.419, 9.455], [9.794, 10.191, 6.775], [1.156, 0.607, 10.325], [9.66, 9.99, 14.137], [2.328, 6.712, 12.412], [0.265, 6.257, 5.655], [1.03, 7.616, 7.728], [5.348, 8.243, 6.28], [2.071, 10.156, 7.197], [5.714, 8.797, 8.852], [7.937, 3.423, 7.272], [10.125, 2.634, 10.418], [8.584, 0.428, 7.522], [2.695, 1.146, 10.512], [3.906, 3.76, 10.139], [2.807, 6.461, 10.898], [6.418, 3.913, 7.095], [10.377, 4.962, 6.562], [2.784, 7.264, 5.67], [4.099, 7.41, 10.532], [1.047, 9.393, 15.435], [8.899, 4.823, 10.999], [8.385, 2.131, 14.694], [0.256, 6.779, 8.893], [2.327, 5.871, 13.791], [10.22, 7.893, 12.538], [2.973, 2.084, 6.974], [9.659, 7.562, 9.835], [0.846, 8.879, 5.328], [9.179, 5.197, 13.562], [8.918, 4.305, 6.317], [6.32, 3.18, 11.936], [3.522, 0.302, 24.608], [10.141, 7.3, 23.145], [6.008, 2.05, 22.844], [8.568, 5.469, 20.453], [6.005, 5.549, 22.852], [1.912, 7.318, 20.734], [9.037, 6.326, 18.551], [6.954, 2.728, 17.549], [4.473, 7.325, 20.773], [1.934, 0.606, 17.315], [0.756, 9.048, 22.852], [9.609, 7.333, 20.886], [0.754, 5.551, 22.858], [0.545, 7.361, 19.132], [4.131, 4.236, 16.333], [2.228, 2.051, 24.236], [5.819, 0.147, 19.358], [8.77, 3.799, 24.613], [8.731, 2.055, 22.649], [4.831, 1.991, 19.073], [9.938, 0.3, 21.074], [3.484, 2.057, 22.652], [1.404, 7.076, 17.283], [10.141, 3.8, 23.142], [3.447, 2.157, 20.612], [0.755, 1.643, 14.785], [2.341, 5.31, 17.502], [9.008, 2.151, 20.518], [6.006, 9.049, 22.849], [6.855, 8.744, 19.779], [9.852, 3.924, 21.052], [3.482, 9.048, 22.656], [3.519, 3.8, 24.611], [8.728, 5.549, 22.656], [2.227, 5.549, 24.241], [3.179, 8.961, 20.504], [4.436, 9.112, 18.851], [8.665, 9.271, 20.514], [2.227, 9.048, 24.24], [7.821, 1.35, 16.388], [8.77, 0.302, 24.603], [8.768, 7.3, 24.615], [7.476, 9.048, 24.237], [6.699, 5.973, 20.145], [10.144, 0.3, 23.136], [6.329, 3.799, 24.662], [3.479, 5.549, 22.655], [7.478, 2.051, 24.233], [3.519, 7.299, 24.61], [4.894, 0.3, 23.138], [6.331, 0.302, 24.662], [1.079, 3.798, 24.668], [2.911, 5.368, 20.63], [7.476, 5.548, 24.24], [9.087, 7.458, 15.584], [5.917, 3.803, 18.945], [1.081, 0.301, 24.663], [1.078, 7.302, 24.672], [6.328, 7.3, 24.665], [7.575, 0.655, 20.176], [4.571, 0.194, 21.027], [10.246, 1.862, 18.973], [4.89, 3.8, 23.137], [8.73, 9.046, 22.654], [4.769, 3.771, 21.015], [2.14, 3.566, 20.78], [0.756, 2.052, 22.849], [4.891, 7.298, 23.139], [5.292, 3.183, 10.708], [5.665, 7.249, 18.985], [6.737, 7.987, 17.124], [1.849, 8.97, 18.895], [6.743, 4.638, 12.489], [2.692, 2.598, 15.362], [1.208, 6.74, 14.642], [4.73, 9.092, 15.833], [9.915, 9.264, 18.93], [2.116, 0.598, 20.139], [3.946, 5.006, 18.944], [10.373, 8.06, 14.389], [4.993, 5.841, 15.916], [3.784, 6.181, 14.499], [7.602, 3.582, 20.016], [9.694, 0.554, 16.65], [4.077, 6.874, 17.245], [6.726, 5.942, 15.26], [6.374, 0.068, 17.431], [7.939, 6.978, 11.888], [6.332, 5.521, 17.711], [7.705, 0.282, 13.053], [8.095, 6.181, 16.74], [1.326, 5.434, 19.219], [2.858, 8.9, 16.839], [1.328, 3.964, 16.527], [10.127, 3.714, 14.779], [0.803, 0.339, 18.74]]}, "structure_after_r2SCAN": {"cell_angstrom": [10.5, 10.5, 30.0], "elements": "Si Si O O Si O O Si O Si Si Si O O O O Si Si O O O O Si O O O O O Si O Si O O O O O Si O Si O Si O O O O O O O O O Si O Si Si Si Si O Si O O O O O Si Si O O O O O O Si O Hf O Hf O O O O O O O O O Hf O Hf Hf O O O O O O Hf Hf O Hf Hf O O O O O O Hf Hf O Hf Hf Hf O O Hf O Hf O O Hf O Hf O O Hf Hf O Hf O O O O O O Hf O O O O Hf O Hf O O O Dy O O O O O Nb Nb O O O O O O O O Dy Nb O Dy O Dy Nb", "tags": "011000010001101000101101010110100101011010111000000101110001111011010101222121111121211212211212111121122221112122212222222212112221112211221111111111111111111111111111", "positions_angstrom": [[4.136, 7.156, 6.527], [-0.039, 0.435, 15.182], [7.683, 2.506, 11.297], [8.192, 3.64, 8.845], [0.783, 10.255, 6.179], [3.46, 0.611, 9.211], [5.888, 6.121, 8.746], [4.562, 0.875, 13.061], [10.328, 5.417, 8.124], [1.398, 2.364, 6.673], [1.23, 7.497, 6.098], [6.056, 9.505, 16.186], [8.377, 9.556, 11.374], [1.045, 3.868, 6.249], [2.636, 2.77, 10.255], [9.166, 0.664, 9.044], [3.33, 0.616, 7.604], [4.938, 7.411, 9.142], [7.082, 10.283, 15.158], [4.761, 0.127, 7.064], [5.57, 10.169, 12.852], [3.8, 1.272, 14.409], [5.347, 4.935, 7.724], [5.731, 2.153, 12.985], [4.253, 4.158, 8.633], [8.788, 4.82, 16.335], [7.31, 9.97, 7.28], [1.519, 6.44, 9.884], [8.971, 8.094, 11.255], [4.71, 5.647, 6.408], [8.72, 3.401, 10.342], [0.608, 2.029, 8.054], [0.932, 1.259, 5.544], [3.411, 0.863, 11.872], [3.703, 7.352, 8.086], [1.849, 4.469, 13.81], [5.804, 9.42, 7.348], [3.456, 5.03, 11.028], [8.134, 5.495, 12.288], [8.168, 1.87, 6.898], [0.04, 1.427, 9.449], [9.794, 10.191, 6.775], [1.144, 0.61, 10.314], [9.563, 10.141, 14.035], [2.235, 6.835, 12.321], [0.265, 6.257, 5.655], [1.03, 7.616, 7.728], [5.348, 8.243, 6.28], [2.071, 10.156, 7.197], [5.714, 8.797, 8.852], [7.937, 3.423, 7.272], [10.125, 2.645, 10.415], [8.584, 0.428, 7.522], [2.675, 1.166, 10.491], [3.876, 3.783, 10.137], [2.792, 6.486, 10.862], [6.418, 3.913, 7.095], [10.377, 4.962, 6.562], [2.784, 7.264, 5.67], [4.094, 7.419, 10.523], [0.952, 9.576, 15.34], [8.898, 4.83, 11.007], [8.298, 2.286, 14.626], [0.256, 6.779, 8.893], [2.231, 6.034, 13.71], [10.107, 7.986, 12.5], [2.973, 2.084, 6.974], [9.658, 7.578, 9.816], [0.846, 8.879, 5.328], [9.098, 5.345, 13.543], [8.918, 4.305, 6.317], [6.305, 3.197, 11.907], [3.287, 0.484, 24.486], [9.906, 7.481, 23.023], [5.773, 2.232, 22.723], [8.356, 5.645, 20.342], [5.77, 5.731, 22.73], [1.725, 7.48, 20.64], [8.863, 6.501, 18.462], [6.77, 2.883, 17.417], [4.283, 7.51, 20.659], [1.75, 0.756, 17.282], [0.521, 9.23, 22.731], [9.406, 7.512, 20.784], [0.519, 5.732, 22.736], [0.362, 7.524, 19.039], [4.026, 4.417, 16.206], [1.994, 2.232, 24.115], [5.61, 0.321, 19.23], [8.535, 3.98, 24.492], [8.496, 2.237, 22.527], [4.627, 2.165, 18.951], [9.725, 0.476, 20.947], [3.249, 2.239, 22.531], [1.232, 7.274, 17.189], [9.906, 3.981, 23.02], [3.238, 2.326, 20.49], [0.667, 1.806, 14.709], [2.197, 5.524, 17.377], [8.787, 2.329, 20.384], [5.771, 9.23, 22.728], [6.645, 8.919, 19.653], [9.63, 4.096, 20.933], [3.247, 9.229, 22.534], [3.284, 3.981, 24.489], [8.493, 5.73, 22.535], [1.992, 5.73, 24.12], [2.974, 9.138, 20.393], [4.221, 9.292, 18.724], [8.45, 9.445, 20.388], [1.992, 9.23, 24.118], [7.68, 1.494, 16.281], [8.535, 0.484, 24.482], [8.534, 7.481, 24.493], [7.242, 9.23, 24.116], [6.494, 6.138, 20.022], [9.91, 0.482, 23.014], [6.094, 3.98, 24.541], [3.244, 5.73, 22.533], [7.243, 2.232, 24.112], [3.284, 7.48, 24.488], [4.659, 0.482, 23.017], [6.096, 0.483, 24.541], [0.844, 3.98, 24.547], [2.737, 5.53, 20.502], [7.241, 5.73, 24.118], [9.002, 7.615, 15.532], [5.729, 3.963, 18.778], [0.846, 0.482, 24.541], [0.844, 7.483, 24.551], [6.093, 7.482, 24.544], [7.366, 0.822, 20.054], [4.371, 0.37, 20.907], [10.012, 2.026, 18.836], [4.656, 3.981, 23.016], [8.496, 9.227, 22.533], [4.54, 3.955, 20.9], [1.939, 3.736, 20.631], [0.522, 2.233, 22.728], [4.656, 7.479, 23.017], [5.25, 3.183, 10.711], [5.466, 7.416, 18.872], [6.555, 8.141, 16.99], [1.637, 9.144, 18.822], [6.707, 4.664, 12.441], [2.604, 2.832, 15.196], [1.155, 6.92, 14.582], [4.566, 9.264, 15.706], [9.704, 9.425, 18.814], [1.899, 0.765, 20.074], [3.798, 5.207, 18.814], [10.288, 8.219, 14.33], [4.899, 6.032, 15.805], [3.709, 6.324, 14.372], [7.397, 3.761, 19.87], [9.564, 0.689, 16.541], [3.902, 7.052, 17.111], [6.628, 6.099, 15.134], [6.192, 0.228, 17.316], [7.854, 7.006, 11.772], [6.176, 5.7, 17.58], [7.592, 0.345, 12.949], [7.964, 6.351, 16.638], [1.173, 5.613, 19.084], [2.705, 9.072, 16.772], [1.214, 4.145, 16.42], [10.005, 3.858, 14.78], [0.585, 0.498, 18.662]]}, "notes_on_the_results": {"known_limit": "Where our DFT code holds a lanthanide's 4f shell in the core, it uses pslibrary's PAW files with an added f projector. That projector was set by agreement with VASP, so a repeat in VASP isn't wholly independent. "}, "run_times": ["melt and quench of 2 cells with the learned potential PET-MAD, 64 runs (168 atoms): 1,987 to 5,715 s each on 4 vCPUs (AMD EPYC, Intel Xeon).", "r²SCAN relaxation in our DFT code, 127 runs (168 atoms): 121 to 622 s each on 16 vCPUs (AMD EPYC, Intel Xeon).", "HSE06 single point in our DFT code, 4 runs (168 atoms): 424 to 1,151 s each on 16 vCPUs (AMD EPYC, Intel Xeon)."]}